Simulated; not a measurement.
{"formula": "CsAtCl6", "space_group": "R-3m", "property": "electric field gradients and quadrupole couplings", "method": {"name": "r²SCAN+rVV10", "program": "dft", "known_error": "In our tests on 74 crystals, 83 quadrupole couplings of various elements lay typically 10% from the measured ones, and within 25% four times in five, though small ones can be far off."}, "notes": ["The gradients are for atoms at rest. Vzz is the tensor's principal value of largest size. A coupling is the size of eQVzz/h, for the isotope's tabulated quadrupole moment Q (Stone, IAEA, INDC(NDS)-0833, 2021).", "Spin–orbit coupling is left out, which can move the gradients at and beside At. In our tests it moved some heavy elements' by next to nothing, and Bi's in Bi₂Se₃ by over half.", "We haven't compared a gradient at At with measurement, so the known error doesn't cover it.", "The remaining notes are on the crystal's structure and ground state.", "Nearly all the compounds of At from which the hull is built are copies of like elements' compounds, so a missing competing phase is likelier than usual.", "Spin–orbit coupling, left out unless a result names it, is strong in At. In our r²SCAN tests it raised four astatides' formation energies by 0.2 eV per At atom, lowered KAtF₄'s by as much, and narrowed the astatides' gaps by up to 0.9 eV.", "The gap of a halide in r²SCAN+rVV10 is typically 25 to 35% too narrow, by our tests.", "With spin–orbit coupling a gap in r²SCAN+rVV10 is usually too narrow, so it needn't be nearer the real one than the gap without."], "values": {"sites": {"Cs": {"Vzz_1e21_V_per_m2": -2.03, "asymmetry": 0.0, "isotope": "133Cs", "quadrupole_coupling_size_MHz": 0.168, "highest_NQR_line_MHz": 0.036}, "At": {"Vzz_1e21_V_per_m2": 4.38, "asymmetry": 0.0}, "Cl": {"Vzz_1e21_V_per_m2": 22.2, "asymmetry": 0.12, "Vzz_axis": "towards a neighbouring At", "isotope": "35Cl", "quadrupole_coupling_size_MHz": 43.9, "highest_NQR_line_MHz": 22.0}}}, "structure": {"cell": {"a": 9.91, "c": 8.994}, "sites": [["Cs", "3a", 0, 0, 0], ["At", "3b", 0, 0, 0.5], ["Cl", "18h", 0.1194, 0.8806, 0.6679]], "relaxed_in": "r²SCAN+rVV10", "starting_structure": "a guess, made by putting other elements into another crystal's structure, with its cell estimated from like compounds, by learned potentials and a fit to DFT's volumes"}, "ground_state": {"method": "r²SCAN+rVV10", "program": "dft", "energy_above_hull_meV_per_atom": 0, "magnetic_order": "none"}, "notes_on_the_results": {"notes": ["Among the atoms of Cl, Vzz lies along 3 different directions.", "By Löwdin's projections, Cl's p orbital along the axis of Vzz holds 1.53 electrons, and the two across it 1.92 each on average. These counts move charge from anions to cations, so they compare only between sites with like neighbours, and to about 0.03 electron. In our tests such counts followed large changes of a gradient, but not always those of about 10%."]}, "run_times": {"this_property": ["r²SCAN+rVV10 single point with electric field gradients (8 atoms, 160 k-points): 22 s on 4 vCPUs (Intel Xeon).", "r²SCAN+rVV10 single point (8 atoms, 160 k-points): 26 s on 4 vCPUs (Intel Xeon).", "Together these used 3.2 vCPU-minutes."]}}